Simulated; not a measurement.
{"formula": "Na2IrF6", "space_group": "P4_2/mnm", "property": "effective masses", "method": {"name": "r²SCAN without spin–orbit coupling or phonons, as the bare bands' conductivity masses, averaged over each edge's carriers at 300 K", "program": "The DFT code and BoltzTraP2 26.3.1"}, "notes": ["A carrier's mass is the harmonic mean over directions.", "The distance to the next band is the least at one k-point, among the states within 0.1 eV of the edge.", "A density-of-states mass is that of one band with both spins which would hold as many carriers.", "Spin–orbit coupling on its heavy atoms can change the masses markedly.", "The moments are held in their order, which a real crystal may have lost at 300 K. Another order, even of nearly the same energy, can halve or double a heavy mass.", "Values are capped at 50 mₑ. A heavier mass is only rough, and the interpolation's noise can make it far too light.", "The remaining notes are on the crystal's structure and ground state.", "The magnetic orders were compared without spin–orbit coupling, which is strong on Ir, and can change which is lowest.", "r²SCAN can choose the wrong magnetic order, or give one to a crystal that really has none."], "caution": "Some of these results are doubtful; see the notes after them.", "structure": {"cell": {"a": 4.983, "c": 10.082}, "sites": [["Na", "4e", 0, 0, 0.3338], ["Ir", "2a", 0, 0, 0], ["F", "4f", 0.2735, 0.2735, 0], ["F", "8j", 0.3155, 0.3155, 0.3549]], "relaxed_in": "r²SCAN", "starting_structure": "a calculated one from the Open Quantum Materials Database"}, "values": {"electron_mass_mₑ": 36, "electron_masses_by_direction_mₑ": {"in the ab plane": 42, "along c": 27}, "electron_density_of_states_mass_mₑ": 13, "effective_density_of_conduction_states_at_300_K_per_cm3": 1.1e+21, "conduction_bottom_at": "Γ", "distance_to_the_next_conduction_band_of_its_spin_eV": 0.0, "distance_to_the_conduction_bottom_of_the_other_spin_eV": 2.68, "hole_mass_mₑ": 13, "hole_masses_by_direction_mₑ": {"in the ab plane": 8.8, "along c": "over 50"}, "hole_density_of_states_mass_mₑ": 9.7, "effective_density_of_valence_states_at_300_K_per_cm3": 7.6e+20, "valence_top_at": "Z", "distance_to_the_next_valence_band_of_its_spin_eV": 0.0, "distance_to_the_valence_top_of_the_other_spin_eV": 0.3}, "ground_state": {"method": "r²SCAN", "program": "dft", "energy_above_hull_meV_per_atom": 0, "magnetic_order": "ferromagnetic", "kind_of_order_is_decided_in_this_method": false}, "notes_on_the_results": {"notes": ["The valence band comes within 0.02 eV of its top at Γ too.", "Holes, whose edge lies at Z: 8.84 mₑ in the ab plane and 6000 along c, with a harmonic mean of 13.2. Their band comes within 0.02 eV of that edge at Γ, where the gap counts as direct. Their density-of-states mass, that of one band with both spins which would hold as many carriers as all their valleys do, is 9.70 mₑ. Two bands of one spin meet at the edge, to within 5 meV. The other spin's edge lies about 0.30 eV lower.", "The gap of these bands, 0.49 eV, is well under HSE06's, 2.10, so their edges may be other states than the real ones, or have other shapes.", "The remaining notes are on the crystal's structure and ground state.", "The magnetic order is undecided, since the lowest states are too close to rank with confidence.", "Without a U, the gap in r²SCAN of a compound with moments on an open d shell can be several times too narrow."], "on_the_method": {"known_error": "We have no test on magnets or on bands as narrow as its electrons' and holes', whose masses depend strongly on the functional, and whose real carriers often hop as small polarons."}}, "run_times": {"this_property": ["r²SCAN single point with band energies, 4 runs (18 atoms, 144 k-points, spin-polarised): from 12 s (bands at 30 k-points) to 78 s (bands at 320 k-points) on 16 vCPUs (AMD EPYC), summing to 2.4 min.", "r²SCAN single point with band energies (18 atoms, 144 k-points, bands at 1 k-point, spin-polarised): 23 s on 4 vCPUs (AMD EPYC).", "BoltzTraP2, band interpolation and Boltzmann transport (18 atoms, 8 bands, 53 irreducible k-points): 6 s on 4 vCPUs (AMD EPYC).", "Together these used 40 vCPU-minutes."]}}